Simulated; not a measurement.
{"formula": "SrTa2O6", "space_group": "Pnma", "property": "the band gap in LAK, TASK, mTASK or HLE17, semilocal stand-ins for a hybrid", "method": {"name": "a meta-GGA made for gaps, starting from the crystal as relaxed in r²SCAN", "program": "VASP 6.6.1", "settings": {"functional": "TASK"}, "run_in": "TASK", "in_general": "Each meta-GGA is self-consistent on the ground state's structure and magnetic order, without spin–orbit coupling. Against measured gaps, our mean signed errors for s–p semiconductors and for insulators over 4.5 eV were: TASK +0.1 and −0.5 eV, mTASK +0.4 and +0.5, LAK −0.2 and −2.4, HLE17 −0.3 and −1.7, and r²SCAN −0.6 and −2.5. All were low for oxides with empty d shells, and TASK averaged −0.7 in oxides and fluorides. VASP gives the levels, and our own scripts find the band edges. Any check in GPAW calls Libxc through a wrapper of our own for LAK and HLE17, and makes some of its PAW files afresh."}, "structure": {"cell": {"a": 11.044, "b": 7.638, "c": 5.625}, "sites": [["Sr", "4c", 0.0394, 0.25, 0.0378], ["Ta", "8d", 0.1426, 0.5043, 0.5354], ["O", "4c", 0.1461, 0.25, 0.4695], ["O", "4c", 0.3702, 0.25, 0.1384], ["O", "8d", 0.0242, 0.5337, 0.2819], ["O", "8d", 0.2134, 0.0489, 0.859]], "relaxed_in": "r²SCAN", "starting_structure": "a measured one from the Crystallography Open Database"}, "values": {"band_gap_in_TASK_in_eV": 4.4, "excess_of_the_least_direct_gap_over_the_band_gap_in_TASK_in_eV": 0}, "notes_on_the_results": {"notes": ["Band gap in TASK, by VASP, on the structure that r²SCAN gave: 4.40 eV, direct, at Γ.", "Band gap in r²SCAN itself, by our DFT code in the ground state: 3.83 eV, direct, at Γ."]}, "run_times": {"this_calculation": ["VASP, TASK ground state and band-edge search (36 atoms, 24 k-points): 18 min on 16 vCPUs (AMD EPYC)."]}}